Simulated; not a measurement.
{"formula": "SrNiC", "space_group": "P4/nmm", "property": "relaxed structure and formation energy", "method": {"name": "r²SCAN+rVV10", "program": "dft", "known_error": "On layered crystals in our tests, it missed measured formation enthalpies by 0.08 eV per atom and volumes by 1.9% on average. Its competing phases and elements may have used any of our builds. Put on one zero, their energies agreed within 0.13 meV per atom in nine of ten, but about one magnetic run in fifty ended in another state."}, "notes": ["A learned potential took the relaxation's first steps, and DFT finished it. No distortion of lower symmetry was looked for, except any that an order of spins or orbitals brings, so the crystal may be unstable against one.", "The hull is built from a list of measured and predicted phases of these elements, in the same method. Most of those were relaxed by a learned potential and then loosely by DFT, which in a few left the potential's cell as it was.", "In our tests the cohesive energies of 22 transition metals missed by 0.4 eV per atom on average, and a compound carries its elements' errors in proportion.", "The states at the Fermi level are averaged over about 0.1 eV.", "Our list of phases has no other structure of this formula, so none was compared."], "caution": "Some of these results are doubtful; see the notes after them.", "values": {"formation_energy_eV_per_atom": 0.094, "energy_above_hull_meV_per_atom": 248, "cohesive_energy_eV_per_atom": 4.76, "band_gap_eV": 0.0, "states_at_fermi_level_per_eV_per_atom": 0.45, "unenhanced_sommerfeld_coefficient_mJ_per_K2_per_mol_of_atoms": 1.06, "density_g_per_cm3": 4.97, "volume_Å3_per_atom": 17.62, "magnetic_order": "none", "dimensions_of_bonding": 2, "is_polar": false, "nearest_neighbours_Å": {"Ni–C": 1.98, "Sr–C": 2.91}, "neighbours": {"Sr": "4 C at 2.91 Å and 4 Ni at 3.06 Å [1 more C at 3.48 Å]", "Ni": "4 C at 1.98 Å, 4 Ni at 2.46 Å and 4 Sr at 3.06 Å [NiC₄ tetrahedron, angles 104 to 122°]", "C": "4 Ni at 1.98 Å and 4 Sr at 2.91 Å [CNi₄Sr₄ square antiprism]"}, "shortest_distances_of_other_pairs_Å": {"Sr–Sr": 3.47}, "lowest_mixture_of_other_formulas": [{"formula": "Sr4Ni3C5", "space_group": "C2/m", "share_of_atoms": 0.8, "formation_energy_eV_per_atom": -0.188, "structure_is_by_analogy": true}, {"formula": "Sr2Ni3", "space_group": "P-3m1", "share_of_atoms": 0.167, "formation_energy_eV_per_atom": -0.024, "structure_is_from": "OQMD"}, {"formula": "Ni", "share_of_atoms": 0.033}], "energy_above_that_mixture_meV_per_atom": 248}, "structure": {"origin_choice": 2, "cell": {"a": 3.472, "c": 8.769}, "sites": [["Sr", "2c", 0.25, 0.25, 0.287], ["Ni", "2a", 0.75, 0.25, 0], ["C", "2c", 0.25, 0.25, 0.8905]], "relaxed_in": "r²SCAN+rVV10", "before_relaxation": {"source": "a guess, made by putting other elements into a known structure and scaling its cell", "space_group": "P4/nmm", "origin_choice": 2, "cell": {"a": 3.527, "c": 8.738}, "sites": [["Sr", "2c", 0.25, 0.25, 0.2891], ["Ni", "2a", 0.75, 0.25, 0], ["C", "2c", 0.25, 0.25, 0.9082]]}}, "notes_on_the_results": {"notes": ["Through its 4 C, Sr shares edges with 4 Sr and 4 Ni, and corners with 4 Sr (Sr–C–Sr 115°) and 8 Ni. Through its 4 C, Ni shares edges with 4 Sr and 4 Ni, and corners with 8 Sr and 4 Ni (Ni–C–Ni 122°).", "The strongest bonds, judged by their lengths, form layers, and the shortest contact between those is Sr–Sr at 4.47 Å.", "The formation energy is relative to fcc Sr (ferromagnetic in r²SCAN+rVV10, unlike the real metal; the moments lower that metal by about 8 meV per Sr atom), ferromagnetic fcc Ni and graphite.", "No lower state came from starting with parallel or opposed spins. The first, coarse run had moments, which died in the relaxation.", "The Sr–Sr contact of 4.47 Å isn't counted as a bond, but is at most 5% longer than the bonds in Sr metal, so the crystal's bonding may well be three-dimensional after all."]}, "run_times": {"relaxation_and_ground_state": ["The learned potential PET-OMat, first guess at the structure, which DFT may not use (6 atoms): 9 s on 4 vCPUs (AMD EPYC).", "r²SCAN+rVV10 single point, 9 runs: from 5 s (6 atoms, 288 k-points, light settings) to 15 s (12 atoms, 144 k-points, spin-polarised, light settings) on 4 vCPUs (AMD EPYC), summing to 75 s.", "r²SCAN+rVV10 single point, 2 runs (12 atoms, spin-polarised, light settings): 7 s (150 k-points) and 7 s (144 k-points) on 16 vCPUs (AMD EPYC).", "r²SCAN+rVV10 relaxation, 3 runs (6 atoms): from 9 s to 11 s (both of those: 384 k-points, spin-polarised, 6 steps) on 16 vCPUs (AMD EPYC), summing to 29 s.", "r²SCAN+rVV10 single point with band energies (6 atoms, 384 k-points, bands at 205 k-points): 11 s on 4 vCPUs (AMD EPYC).", "Together these used 18 vCPU-minutes."]}}